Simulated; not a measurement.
{"formula": "C5H9EuN2O8", "space_group": "C222_1", "property": "band gap and magnetic moments under pressure", "method": {"name": "r²SCAN+rVV10, from cells of slightly less and more volume with the shape and atoms relaxed, at 0 K", "program": "dft", "known_error": "In our tests of r²SCAN on nine mostly stiff crystals without moments, the gap's dE/d ln V was on average 1.0 eV from the measured one and its dE/dP 7 meV per GPa, though a soft crystal's error per GPa can be many times that, and those tests say nothing of a magnet's slopes."}, "notes": ["The remaining notes are on the crystal's structure and ground state.", "r²SCAN puts Eu's filled 4f levels too high, which narrows the gap of a compound of divalent Eu or closes it, and its volume can be 5% too small. It also binds trivalent Eu too weakly, by about 0.6 eV for each Eu atom beyond its usual error, in our test against measurement.", "Beside the open 4f shell of trivalent Ce, Eu or Yb, the gap in r²SCAN+rVV10 usually opens at the 4f levels, and was 4 to 8 times too narrow in our tests on five oxides.", "r²SCAN+rVV10 can choose the wrong magnetic order, or give one to a crystal that really has none."], "caution": "Some of these results are doubtful; see the notes after them.", "values": {"gap_slope_with_pressure_meV_per_GPa": 38.1, "gap_slope_with_log_volume_eV": -1.34, "least_direct_gap_slope_with_log_volume_eV": -1.34, "log_moment_slope_with_log_volume": 0.12, "hydrostatic_bulk_modulus_GPa": 35.2}, "structure": {"cell": {"a": 6.692, "b": 18.585, "c": 8.541}, "sites": [["N", "8c", 0.1391, 0.0591, 0.3316], ["H", "4a", 0.2609, 0, 0], ["H", "4b", 0, 0.1502, 0.25], ["H", "4b", 0, 0.8111, 0.25], ["H", "8c", 0.1578, 0.0047, 0.3268], ["H", "8c", 0.2041, 0.214, 0.0471], ["H", "8c", 0.2345, 0.09, 0.3963], ["Eu", "4b", 0, 0.3564, 0.25], ["C", "4a", 0.426, 0, 0], ["C", "4b", 0, 0.0916, 0.25], ["C", "4b", 0, 0.8705, 0.25], ["C", "8c", 0.2347, 0.26, 0.9682], ["O", "8c", 0.0158, 0.4522, 0.0754], ["O", "8c", 0.1613, 0.0979, 0.7806], ["O", "8c", 0.1772, 0.321, 0.0116], ["O", "8c", 0.1749, 0.2521, 0.3422]], "relaxed_in": "r²SCAN+rVV10", "starting_structure": "a measured one from the Crystallography Open Database"}, "ground_state": {"method": "r²SCAN+rVV10", "program": "dft", "energy_above_hull_meV_per_atom": 131, "band_gap_eV": 0.77, "magnetic_order": "ferromagnetic", "kind_of_order_is_decided_in_this_method": false}, "notes_on_the_results": {"notes": ["With 2% less and more volume (steps of 0.02 in ln V), and the shape and atoms relaxed, in the same magnetic order, the pressure changes by +0.72 and −0.69 GPa, which is a bulk modulus of 35.2 GPa. Each 1% of volume changes a by 0.31%, b by −0.08% and c by 0.77%.", "The r²SCAN+rVV10 gap changes by +25 meV when squeezed and by −29 meV when stretched, so dE/d ln V is −1.34 eV and dE/dP is 38.1 meV per GPa.", "The least direct gap changes by +25 meV when squeezed and by −28 meV when stretched, so its dE/d ln V is −1.34 eV and its dE/dP is 38.2 meV per GPa.", "The integral of the spin density's size, which is 0.25 μB per atom, changes by −0.23% when squeezed and by +0.26% when stretched, so d ln m/d ln V is 0.12. The net moment doesn't change.", "Its elastic constants didn't settle whether the structure is mechanically stable, and these results are for it with its symmetry kept.", "The remaining notes are on the crystal's structure and ground state.", "Its Eu has a moment of about 6 μB, which marks it as trivalent, or nearly so. The real trivalent ion has no moment in its ground state, since its orbital moment, which is left out here, cancels its spin. r²SCAN+rVV10 also puts its one empty majority-spin 4f level at or just above the Fermi level, which closes any real gap or makes it far too narrow.", "The magnetic order is undecided, since the lowest states are too close to rank with confidence."]}, "run_times": {"this_property": ["r²SCAN+rVV10 relaxation in a fixed cell, 8 runs (50 atoms, 72 k-points, spin-polarised): from 84 s (2 steps) to 4.0 min (8 steps) on 16 vCPUs (AMD EPYC), summing to 20 min.", "r²SCAN+rVV10 single point with band energies, 3 runs (50 atoms, 72 k-points, bands at 22 k-points, spin-polarised): 48 to 69 s each on 16 vCPUs (AMD EPYC), summing to 3.1 min.", "Together these used 6.2 vCPU-hours."]}}